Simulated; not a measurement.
{"formula": "NbNi4Ru", "space_group": "F-43m", "property": "magnetic moments under pressure", "method": {"name": "r²SCAN, from cells of slightly less and more volume with the shape and atoms relaxed, at 0 K", "program": "dft", "known_error": "In our tests of r²SCAN on three strongly magnetic metals, the net moment's fall with pressure was within 12% of the measured one in two of them, but three times too small in YFe₂, and in 29 crystals whose d ln m/d ln V was 1 or more, another meta-GGA found no magnetic order in half, and typically differed by a factor of two in the rest."}, "notes": ["The remaining notes are on the crystal's structure and ground state.", "r²SCAN can give a metal moments that are too large, or that the real one lacks, and can choose the wrong order."], "caution": "The crystal's structure or ground state is in some doubt; see the notes after the results.", "structure": {"cell": {"a": 6.609}, "sites": [["Nb", "4a", 0, 0, 0], ["Ni", "16e", 0.6242, 0.6242, 0.6242], ["Ru", "4c", 0.25, 0.25, 0.25]], "relaxed_in": "r²SCAN", "starting_structure": "a calculated one from the Alexandria database"}, "values": {"log_moment_slope_with_log_volume": 3.39, "hydrostatic_bulk_modulus_GPa": 242}, "ground_state": {"method": "r²SCAN", "program": "dft", "energy_above_hull_meV_per_atom": 27, "magnetic_order": "ferromagnetic"}, "notes_on_the_results": {"notes": ["With 2% less and more volume (steps of 0.02 in ln V), and the shape and atoms relaxed, in the same magnetic order, the pressure changes by +5.05 and −4.62 GPa, which is a bulk modulus of 242 GPa.", "The integral of the spin density's size, which is 0.53 μB per atom, changes by −7.35% when squeezed and by +6.22% when stretched, so d ln m/d ln V is 3.39. The net moment changes by −0.165 and +0.126 μB per formula unit.", "The remaining notes are on the crystal's structure and ground state.", "The ground state leaves out spin–orbit coupling, which is strong on Ru, and can change or remove the moments, and with them the order and any gap."]}, "run_times": {"this_property": ["r²SCAN relaxation in a fixed cell, 3 runs (6 atoms, 11×11×11 k-mesh, spin-polarised): from 10 s (1 step) to 15 s (3 steps) on 16 vCPUs (Intel Xeon), summing to 37 s."]}}